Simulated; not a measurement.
{"formula": "Yb(SeO3)F", "space_group": "P-1", "property": "band gap", "method": {"name": "HSE06, without phonons or spin–orbit coupling", "program": "dft", "known_error": "We have no test on such magnets, and in our tests on 44 magnetic insulators of 3d metals HSE06 missed the measured gap by 0.7 eV on average."}, "notes": ["HSE06's band edges were sought on its k-mesh, at points where the ground state's bands lie at or near their edges, and where its own levels pointed to a narrower gap. So a place that symmetry doesn't fix is usually taken from those bands, and is only rough.", "Spin–orbit coupling, which is left out, splits a partly filled f shell, and may change this gap markedly.", "Coordinates of k are in the reciprocal axes of the conventional cell.", "The remaining notes are on the crystal's structure and ground state.", "r²SCAN binds trivalent Yb too weakly, by about 0.6 eV for each Yb atom beyond its usual error, and divalent YbCl₂ by 0.4, in our tests against measurement. It also puts Yb's filled 4f levels too high, which narrows the gap of a compound of divalent Yb or closes it.", "r²SCAN can choose the wrong magnetic order, or give one to a crystal that really has none."], "caution": "The crystal's structure or ground state is in some doubt; see the notes after the results.", "structure": {"cell": {"a": 4.289, "b": 6.454, "c": 6.833, "alpha": 92.85, "beta": 95.56, "gamma": 96.31}, "sites": [["Yb", "2i", 0.0383, 0.1354, 0.2581], ["Se", "2i", 0.1811, 0.3562, 0.7829], ["O", "2i", 0.0112, 0.8176, 0.0723], ["O", "2i", 0.0908, 0.4848, 0.2768], ["O", "2i", 0.1333, 0.1735, 0.5871], ["F", "2i", 0.4611, 0.8384, 0.7622]], "relaxed_in": "r²SCAN", "starting_structure": "a guess, made by putting other elements into another crystal's structure, and relaxing or resizing it with learned potentials"}, "values": {"band_gap_eV": 4.15, "gap_type": "indirect", "valence_top_at": "zone-boundary point k = (0.5, 0, −0.5)", "conduction_bottom_at": "zone-boundary point k = (−0.5, 0.5, 0.5)", "least_direct_gap_eV": 4.19, "least_direct_gap_at": "near k = (−0.5, 0.11, 0.38)", "band_gap_with_spin_orbit_eV": null}, "ground_state": {"method": "r²SCAN", "program": "dft", "energy_above_hull_meV_per_atom": 0, "band_gap_eV": 0.7, "band_gap_with_spin_orbit_eV": 0.71, "magnetic_order": "antiferromagnetic", "kind_of_order_is_decided_in_this_method": false}, "notes_on_the_results": {"notes": ["HSE06 with spin–orbit coupling isn't set up here for magnets. The change that the coupling makes in r²SCAN would leave a gap of 4.16 eV, but what it does to this partly filled shell there needn't hold in HSE06.", "The remaining notes are on the crystal's structure and ground state.", "The crystal's relaxation began in space group P2_1/m with 12 atoms in the primitive cell, and didn't keep that symmetry.", "The magnetic order is undecided, since the lowest states are too close to rank with confidence.", "The gap depends on the order: in r²SCAN and on the same k-points, another state, with a net moment of 1.0 μB per formula unit, has a gap that is 0.06 eV narrower."]}, "run_times": {"this_property": ["HSE06 single point with band energies (12 atoms, 40 k-points, bands at 5 k-points, spin-polarised): 8.4 min on 16 vCPUs (Intel Xeon)."]}}